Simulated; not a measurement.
{"formula": "Y3Zn11", "space_group": "Immm", "property": "electric field gradients and quadrupole couplings", "method": {"name": "r²SCAN", "program": "dft", "known_error": "In our tests on 74 crystals, 83 quadrupole couplings of various elements lay typically 10% from the measured ones, and within 25% four times in five, though small ones can be far off."}, "notes": ["The gradients are for atoms at rest. Vzz is the tensor's principal value of largest size. A coupling is the size of eQVzz/h, for the isotope's tabulated quadrupole moment Q (Stone, IAEA, INDC(NDS)-0833, 2021). A site's number counts its element's sites in the structure's order."], "caution": "Some of these results are doubtful; see the notes after them.", "values": {"sites": {"Y1": {"Vzz_1e21_V_per_m2": -8.29, "asymmetry": 0.17}, "Y2": {"Vzz_1e21_V_per_m2": 3.41, "asymmetry": 0.12}, "Zn1": {"Vzz_1e21_V_per_m2": -2.02, "asymmetry": 0.86, "Vzz_axis": "along c", "isotope": "67Zn", "quadrupole_coupling_size_MHz": 5.97, "highest_NQR_line_MHz": 1.62}, "Zn2": {"Vzz_1e21_V_per_m2": -2.51, "asymmetry": 0.08, "Vzz_axis": "along c", "isotope": "67Zn", "quadrupole_coupling_size_MHz": 7.4, "highest_NQR_line_MHz": 2.22}, "Zn3": {"Vzz_1e21_V_per_m2": 2.46, "asymmetry": 0.48, "Vzz_axis": "towards a neighbouring Zn", "isotope": "67Zn", "quadrupole_coupling_size_MHz": 7.26, "highest_NQR_line_MHz": 2.09}, "Zn4": {"Vzz_1e21_V_per_m2": 3.05, "asymmetry": 0.08, "Vzz_axis": "towards a neighbouring Zn", "isotope": "67Zn", "quadrupole_coupling_size_MHz": 8.99, "highest_NQR_line_MHz": 2.69}}}, "structure": {"cell": {"a": 4.328, "b": 8.809, "c": 12.791}, "sites": [["Y", "2a", 0, 0, 0], ["Y", "4i", 0, 0, 0.2936], ["Zn", "2d", 0.5, 0, 0.5], ["Zn", "4h", 0, 0.1831, 0.5], ["Zn", "8l", 0, 0.2816, 0.1388], ["Zn", "8l", 0, 0.3598, 0.3428]], "relaxed_in": "r²SCAN", "starting_structure": "a calculated one from the Materials Project"}, "ground_state": {"method": "r²SCAN", "program": "dft", "energy_above_hull_meV_per_atom": 0, "magnetic_order": "none"}, "notes_on_the_results": {"notes": ["At Y1 and Y2, a coarser mesh of k-points may change the gradient by up to a quarter, or by 0.04 × 10²¹ V/m² where it is small.", "Where the asymmetry is near 1, Vzz's sign and axis say little."]}, "run_times": {"this_property": ["r²SCAN single point with electric field gradients, 2 runs (14 atoms): 16 s (400 k-points) and 28 s (768 k-points) on 16 vCPUs (AMD EPYC)."]}}